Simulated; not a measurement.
{"subject": "cubic ZnS with Br on 3.12% of the S sites (8.0×10²⁰ cm⁻³)", "series": ["Dopants on 3.12% of the S sites of cubic ZnS (8.0×10²⁰ cm⁻³)", "Br on S in cubic ZnS"], "host": {"name": "cubic ZnS", "space_group": "F-43m", "conventional_vectors_ang": {"a": [5.39, 0.0, 0.0], "b": [0.0, 5.39, 0.0], "c": [0.0, 0.0, 5.39]}, "about": "Its lattice was relaxed beforehand in our DFT code, with r²SCAN.", "conduction_edge_at": "Γ", "valence_edge_at": "Γ"}, "cell": {"about": "One neutral dopant in a periodic cell with the undoped lattice, so the dopants form an ordered array, all of them substitutional, with no pairs, clusters or compensating defects. It doesn't show whether so much can be dissolved, or how much of it would be active in a real sample. In particular, one neutral dopant can't form a negative DX centre by taking another's electron.", "formula": "Zn32S31Br", "nearest_dopants_apart_ang": 10.8, "vectors_ang": [[10.78, 0.0, 0.0], [0.0, 10.78, 0.0], [0.0, 0.0, 10.78]]}, "structure": {"method": "r²SCAN in VASP 6.6.1 (our patched build), on a k-mesh of 3×3×3, through Γ, with our own optimiser. PBEsol first relaxed 6 starts with no symmetry in a cell of 64 atoms: the dopant on its site, with its neighbours moved out or in, with a bond broken in either of two ways, and shaken. r²SCAN then relaxed the lowest few there, each with the symmetry that it nearly had, and the best once more with no symmetry and a bond stretched. A form with less symmetry is taken only if it's lower by about 0.03 eV. In r²SCAN, a dopant whose valence differs from the replaced atom's began with a moment, and unless one is given lost it, or was lower without it. A hybrid's own relaxation, which wasn't run, might trap a carrier that this leaves free.", "site": "S site, beside 4 Zn", "point_group": "-43m", "keeps_the_site's_symmetry": true, "dopant's_move_ang": 0.0, "bonds_ang": ["Zn 2.622", "Zn 2.622", "Zn 2.622", "Zn 2.622"], "the_replaced_atom's_bonds_ang": ["Zn 2.334", "Zn 2.334", "Zn 2.334", "Zn 2.334"], "atoms_near_the_dopant_ang": ["Br 0.000 0.000 0.000", "Zn -1.514 -1.514 -1.514", "Zn -1.514 1.514 1.514", "Zn 1.514 -1.514 1.514", "Zn 1.514 1.514 -1.514", "S 0.019 2.713 2.713", "S -0.018 2.713 -2.713", "S -0.018 -2.713 2.713", "S 0.019 -2.713 -2.713", "S 2.713 0.018 2.713", "S 2.713 -0.019 -2.713", "S 2.713 2.713 0.018", "S 2.713 -2.713 -0.019", "S -2.713 -0.019 2.713", "S -2.713 0.018 -2.713", "S -2.713 2.713 -0.019", "S -2.713 -2.713 0.018"]}, "lattice_strain": {"method": "r²SCAN in VASP 6.6.1 (our patched build): the doped cell's stress, less the undoped cell's and corrected for the plane waves' cutoff and the forces left on its atoms, over the host's stiffness. This is the strain that would free the cell, to first order, averaged over the dopant's orientations. It includes the free carriers' own effect. The bands below are at the undoped lattice, and the gap's further change is the undoped host's under this strain, in r²SCAN.", "known_error": "Against measured lattices, for 17 dopants in Si, Ge, diamond, GaAs, GaSb and two oxides, the median error in the strain over the dopants' density was 0.25 Å³, or 9%, with every sign right, which passed our check. In those oxides, Nb's in SrTiO₃ was 1% too large, and Sn's in In₂O₃ 37% too small. It has no layered host. ", "mean_linear_strain_percent": 0.532, "linear_strain_over_the_dopants'_density_ang3": 6.66, "gap's_further_change_eV": -0.074}, "bands": {"method": "Each method is a self-consistent run in VASP 6.6.1 (our patched build) on the structure above, with a Gaussian smearing of 0.08 eV and no spin–orbit coupling. Our own script unfolds its orbitals by projecting them on the host's Bloch states. A doped cell's band edge is where most of the weight of the host's edge state has gone, so the dopant's own states may lie in the gap beyond it. Where the dopant splits degenerate states, an edge or valley is the mean of those that fold onto one k-point of the cell. Changes are from the same cell with no dopant, and an edge's own shift is against the mean potential at the cores of the host's atoms beyond the dopant's neighbours. A share on an atom is that of the weight within all the atoms' spheres. Carriers count as free where over half of their orbital (or 35%, if that gives a whole number of them) lies on the host's few states nearest the edge, or nearly all on its nearest dozen, and the edge itself holds some. Two filled orbitals that share one such state evenly count as one. The plane waves reach 430 eV, with the PAW files Br_GW, S_GW and Zn_GW. The undoped host's Fermi surface for that many carriers comes from fine k-meshes of its primitive cell, in the same method, at 0 K, and gives the rigid bands' values. The unfolded band's shift and slope at 4 pairs of k-points then give the values with the dopant, and those with the same carriers in a uniform background in its place. Those points lie away from the array's Bragg planes, on HSE06's surface for the nearest of 0.5, 1, 2 or 3 carriers in the cell. An ordered array also slows an orbital just by mixing in the host's states that it folds nearby, as a random alloy wouldn't. So the slope is divided by that which the same mixture of up to 14 of the nearest would have in the rigid bands. The Fermi level and the edges keep the array's repulsion between those states, except among nearly level ones, whose mean is taken. The optical mass is ne²/ε₀ωp², with ωp unscreened, so a measured plasma edge lies lower by about √ε∞. It has no enhancement by phonons. None of these functionals has the carriers' dynamical screening, which narrows a real doped crystal's gap, and only the hybrid has part of their exchange. The absorption edge is the lowest vertical transition that the carriers don't block, whether or not it's allowed, with no excitons or band tails. The band that holds no carriers is taken to shift as its edge does. The array folds host states near the conduction edge onto each other, and the dopant's self-consistent potential mixes them. The scattering potential is the root-mean-square matrix element between those that first become nearly level, about 1.17 eV from the edge and 0.58 Å⁻¹ apart, times the cell's volume. Where a second band is nearly level at the same wavevector, the mean includes the element with it too, which may be zero by symmetry. In the Born approximation the rate of scattering between them goes as its square. It isn't a mobility, and says nothing of scattering between other states. It's left out where the dopant mixes them strongly with further levels.", "known_error": "The masses missed our check against measured plasma energies: for 10 pairs of host and dopant, HSE06's median error was 32%, and the meta-GGAs' 19 to 34%. In HSE06, Mo in In₂O₃ got no mass, and counts as a miss. P in Ge was within 1%, Sn in In₂O₃ about 10% too light, C in GaAs 45% too heavy, and Nb in SrTiO₃ 65% too light. Two labs' masses for Al in ZnO themselves differ by a factor of 1.8. The rise of the absorption edge, or of the Fermi level over the valence edge, missed our check: for 10 donors in oxides and GaN, HSE06's was always above the measured one, by a median of 0.24 eV, or 82%, and the meta-GGAs' by 0.23 to 0.29 eV. It had the right order in 39 of the 41 pairs of one lab's samples that differ by over 0.05 eV. The gap's narrowing by carriers missed our check: for Si in β-Ga₂O₃ and Zn in GaAs, HSE06 gave only about 12% of that inferred from measurements, and the meta-GGAs about 5%. In our tests on F in ZnO and Al in Si, a cutoff of 620 eV with finer grids moved the meta-GGAs' change of gap, Fermi level and mass by at most 1%. For Al in 54 atoms of Si, a finer k-mesh moved HSE06's by 3%, 1% and under 1%. The array's shape matters. For 147 dopants in two shapes of cell, scaled to one concentration, r²SCAN's change of gap differed by a median of 0.012 eV (28% of it), and for one in ten by over 0.04 eV, or more than its own size. Between two shapes of cell, for 120 donors and acceptors in r²SCAN, the dopant's effect on the Fermi level differed by a median of 0.006 eV (2% of its depth), and for one in ten by over 0.04 eV (9%). Its effect on the mass differed by under 4% of the mass for nine in ten. ", "HSE06, a screened hybrid": {"k_mesh": "2×2×2, shifted off Γ", "spin": "It was run without spin.", "outcome": "Each dopant gives 1 free electron to the host's conduction band, or 8.0×10²⁰ cm⁻³.", "undoped_gap_eV": 3.357, "gap_change_eV": -0.086, "conduction_edge": {"shift_eV": -0.144, "weight_kept_percent": 99, "on_the_dopant_percent": 1.2}, "valence_edge": {"shift_eV": -0.058, "weight_kept_percent": 98, "on_the_dopant_percent": 1.0}, "free_electrons": {"with_the_dopant": {"fermi_level_above_the_conduction_edge_eV": 1.046, "fermi_level_above_the_valence_edge_eV": 4.317, "absorption_edge's_rise_eV": 1.058, "optical_mass_in_electron_masses": 0.421, "unscreened_plasma_energy_eV": 1.62}, "undoped_in_a_uniform_background": {"gap_change_eV": -0.094, "fermi_level_above_the_conduction_edge_eV": 1.058, "absorption_edge's_rise_eV": 1.062, "optical_mass_in_electron_masses": 0.417, "unscreened_plasma_energy_eV": 1.62}, "undoped_with_rigid_bands": {"fermi_level_above_the_conduction_edge_eV": 1.032, "absorption_edge's_rise_eV": 1.13, "optical_mass_in_electron_masses": 0.427, "unscreened_plasma_energy_eV": 1.61, "states_at_the_fermi_level_per_eV_cm3": 2.6e+21}}, "band_at_the_fermi_surface": {"slope_over_the_undoped_band's": 1.01, "at_each_pair_of_k_points": [1.03, 1.01, 1.01, 1.01], "with_only_the_seven_nearest_put_down_to_the_array": 1.01, "with_the_array's_own_slowing": 1.0, "weight_kept_percent": 97, "on_the_dopant_percent": 1.7, "mostly_in_its_shell": "s", "on_the_replaced_atom_when_undoped_percent": 1.8}, "scattering_potential_for_electrons_eV_ang3": 33.0, "notes": ["The dopant's effect on the Fermi level's depth is uncertain, as another method's note shows."]}, "r²SCAN, a meta-GGA": {"k_mesh": "6×6×6, shifted off Γ", "spin": "It was run without spin.", "outcome": "Each dopant gives 1 free electron to the host's conduction band, or 8.0×10²⁰ cm⁻³.", "undoped_gap_eV": 2.704, "gap_change_eV": -0.012, "conduction_edge": {"shift_eV": -0.063, "weight_kept_percent": 99, "on_the_dopant_percent": 1.1}, "valence_edge": {"shift_eV": -0.051, "weight_kept_percent": 97, "on_the_dopant_percent": 0.9}, "free_electrons": {"with_the_dopant": {"fermi_level_above_the_conduction_edge_eV": 1.002, "fermi_level_above_the_valence_edge_eV": 3.695, "absorption_edge's_rise_eV": 1.087, "optical_mass_in_electron_masses": 0.457, "unscreened_plasma_energy_eV": 1.55}, "undoped_in_a_uniform_background": {"gap_change_eV": -0.018, "fermi_level_above_the_conduction_edge_eV": 1.013, "absorption_edge's_rise_eV": 1.092, "optical_mass_in_electron_masses": 0.453, "unscreened_plasma_energy_eV": 1.56}, "undoped_with_rigid_bands": {"fermi_level_above_the_conduction_edge_eV": 1.01, "absorption_edge's_rise_eV": 1.107, "optical_mass_in_electron_masses": 0.454, "unscreened_plasma_energy_eV": 1.56, "states_at_the_fermi_level_per_eV_cm3": 2.2e+21}, "rigid_bands'_change_with_spin_orbit_coupling": {"fermi_level's_depth_eV": -0.001, "optical_mass_percent": 0}}, "band_at_the_fermi_surface": {"slope_over_the_undoped_band's": 0.99, "at_each_pair_of_k_points": [1.0, 0.99, 0.99, 0.99], "with_only_the_seven_nearest_put_down_to_the_array": 0.99, "with_the_array's_own_slowing": 0.98, "weight_kept_percent": 97, "on_the_dopant_percent": 1.6, "mostly_in_its_shell": "s", "on_the_replaced_atom_when_undoped_percent": 1.7}, "scattering_potential_for_electrons_eV_ang3": 28.0, "notes": ["The dopant's effect on the Fermi level's depth is uncertain, as another method's note shows."]}, "TASK, a meta-GGA made for band gaps": {"k_mesh": "6×6×6, shifted off Γ", "spin": "It was run without spin.", "outcome": "Each dopant gives 1 free electron to the host's conduction band, or 8.0×10²⁰ cm⁻³.", "undoped_gap_eV": 3.821, "gap_change_eV": -0.055, "conduction_edge": {"shift_eV": -0.11, "weight_kept_percent": 98, "on_the_dopant_percent": 1.0}, "valence_edge": {"shift_eV": -0.055, "weight_kept_percent": 97, "on_the_dopant_percent": 0.9}, "free_electrons": {"with_the_dopant": {"fermi_level_above_the_conduction_edge_eV": 0.851, "fermi_level_above_the_valence_edge_eV": 4.616, "absorption_edge's_rise_eV": 0.892, "optical_mass_in_electron_masses": 0.484, "unscreened_plasma_energy_eV": 1.51}, "undoped_in_a_uniform_background": {"gap_change_eV": -0.052, "fermi_level_above_the_conduction_edge_eV": 0.868, "absorption_edge's_rise_eV": 0.913, "optical_mass_in_electron_masses": 0.482, "unscreened_plasma_energy_eV": 1.51}, "undoped_with_rigid_bands": {"fermi_level_above_the_conduction_edge_eV": 0.859, "absorption_edge's_rise_eV": 0.955, "optical_mass_in_electron_masses": 0.487, "unscreened_plasma_energy_eV": 1.5, "states_at_the_fermi_level_per_eV_cm3": 4.5e+21}}, "band_at_the_fermi_surface": {"slope_over_the_undoped_band's": 1.01, "at_each_pair_of_k_points": [1.02, 1.0, 1.0, 1.0], "with_only_the_seven_nearest_put_down_to_the_array": 1.0, "with_the_array's_own_slowing": 0.97, "weight_kept_percent": 92, "on_the_dopant_percent": 1.2, "mostly_in_its_shell": "s", "on_the_replaced_atom_when_undoped_percent": 1.7}, "scattering_potential_for_electrons_eV_ang3": 44.0, "notes": ["The dopant's effect on the Fermi level's depth is uncertain. Against the uniform background it's -0.02 eV by the sampled k-points, but -0.05 eV by the two cells' own k-meshes, of a depth of 0.85 eV."]}, "LAK, a meta-GGA made for gaps and bonding": {"k_mesh": "6×6×6, shifted off Γ", "spin": "It was run without spin.", "outcome": "Each dopant gives 1 free electron to the host's conduction band, or 8.0×10²⁰ cm⁻³.", "undoped_gap_eV": 3.193, "gap_change_eV": -0.005, "conduction_edge": {"shift_eV": -0.056, "weight_kept_percent": 99, "on_the_dopant_percent": 1.2}, "valence_edge": {"shift_eV": -0.051, "weight_kept_percent": 97, "on_the_dopant_percent": 0.9}, "free_electrons": {"with_the_dopant": {"fermi_level_above_the_conduction_edge_eV": 0.91, "fermi_level_above_the_valence_edge_eV": 4.097, "absorption_edge's_rise_eV": 0.998, "optical_mass_in_electron_masses": 0.467, "unscreened_plasma_energy_eV": 1.53}, "undoped_in_a_uniform_background": {"gap_change_eV": -0.001, "fermi_level_above_the_conduction_edge_eV": 0.922, "absorption_edge's_rise_eV": 1.014, "optical_mass_in_electron_masses": 0.461, "unscreened_plasma_energy_eV": 1.54}, "undoped_with_rigid_bands": {"fermi_level_above_the_conduction_edge_eV": 0.923, "absorption_edge's_rise_eV": 1.016, "optical_mass_in_electron_masses": 0.461, "unscreened_plasma_energy_eV": 1.55, "states_at_the_fermi_level_per_eV_cm3": 3.3e+21}}, "band_at_the_fermi_surface": {"slope_over_the_undoped_band's": 0.99, "at_each_pair_of_k_points": [0.99, 0.99, 0.99, 0.99], "with_only_the_seven_nearest_put_down_to_the_array": 0.98, "with_the_array's_own_slowing": 0.96, "weight_kept_percent": 96, "on_the_dopant_percent": 1.9, "mostly_in_its_shell": "s", "on_the_replaced_atom_when_undoped_percent": 1.7}, "scattering_potential_for_electrons_eV_ang3": 30.0, "notes": ["The dopant's effect on the Fermi level's depth is uncertain, as another method's note shows."]}, "agreement": "The methods agree on the number of free carriers. At the undoped lattice the gap narrows in HSE06, r²SCAN and TASK, and changes by no more than 0.01 eV in LAK. Against the rigid bands', the optical mass changes by no more than 8% in HSE06, r²SCAN, TASK and LAK."}, "run_times": ["PBEsol relaxation of a doped cell in VASP, 6 runs (64 atoms): 480 to 761 s each on 8 vCPUs (AMD EPYC, Intel Xeon).", "r²SCAN relaxation of a doped cell in VASP, 2 runs (64 atoms): 700 to 3,055 s each on 32 vCPUs (AMD EPYC, Intel Xeon).", "r²SCAN bands of the doped cell in VASP (64 atoms): 1,232 s on 32 vCPUs (AMD EPYC).", "r²SCAN stress of the doped cell in VASP (64 atoms): 2,280 s on 32 vCPUs (AMD EPYC).", "r²SCAN stress of the undoped cell in VASP (64 atoms): 1,109 s on 32 vCPUs (AMD EPYC).", "r²SCAN bands of the undoped cell in VASP (64 atoms): 916 s on 32 vCPUs (Intel Xeon).", "r²SCAN bands of the undoped cell with carriers in a uniform background in VASP (64 atoms): 1,015 s on 32 vCPUs (Intel Xeon).", "TASK bands of the doped cell in VASP (64 atoms): 2,087 s on 32 vCPUs (Intel Xeon).", "TASK bands of the undoped cell in VASP (64 atoms): 872 s on 32 vCPUs (AMD EPYC).", "TASK bands of the undoped cell with carriers in a uniform background in VASP (64 atoms): 1,147 s on 32 vCPUs (AMD EPYC).", "LAK bands of the doped cell in VASP (64 atoms): 919 s on 32 vCPUs (AMD EPYC).", "LAK bands of the undoped cell in VASP (64 atoms): 1,068 s on 32 vCPUs (AMD EPYC).", "LAK bands of the undoped cell with carriers in a uniform background in VASP (64 atoms): 1,001 s on 32 vCPUs (Intel Xeon).", "HSE06 bands of the doped cell in VASP (64 atoms): 6,474 s on 32 vCPUs (AMD EPYC).", "HSE06 bands of the undoped cell in VASP (64 atoms): 5,537 s on 32 vCPUs (AMD EPYC).", "HSE06 bands of the undoped cell with carriers in a uniform background in VASP (64 atoms): 4,651 s on 32 vCPUs (AMD EPYC)."]}